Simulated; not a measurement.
{"material": "amorphous Mg₀.₈Al₀.₂O₁.₁ on SiGe₃", "family": "amorphous insulators on silicon, germanium and other cubic channels", "design": {"channel": "SiGe3", "host": "Mg", "guest": "Al", "share": 0.2, "nitrogen": 0}, "what": "one periodic stack of amorphous Mg₀.₈Al₀.₂O₁.₁ and SiGe₃(001), with two interfaces", "formula": "Al14Mg56Ge64O93Si24", "method": "A stack is periodic, with two abrupt interfaces on SiGe₃(001), and has no native oxide, interlayer, hydrogen or fixed charge. The insulator has just enough extra anions to take the electrons of the faces' cut bonds. The channel is an unstrained, ordered cell of eight atoms, and not a random alloy. The insulator was melted and quenched between the faces by the learned potential PET-MAD, with every mass set to 25 u, under restraints that keep the channel whole, its back bonds free of anions, the anions apart and the film unpolarised. Then r²SCAN relaxed it for up to about eight steps at one k-point, with the channel's inner planes held, and lined up the two sides by the potentials at their atoms. The insulator's edges are medians over 6 cells of the glass alone, which PET-MAD quenched and r²SCAN relaxed. They are from PBE0 with 1/ε∞ of exact exchange, in one snapshot of PET-MAD's zero-point and 300 K vibrations. The channel's edges are HSE06's at r²SCAN's lattice, with the valence edge raised as spin–orbit coupling raises r²SCAN's. The code is our DFT code, but for the channel's lattice and spin–orbit shift and the glass's ε∞, which are VASP's.", "check_against_measurements": {"summary": "This method failed its check, against internal photoemission from one group on 12 channels and photoemission from seven groups on silicon. Between channels, a change in the insulator's conduction edge over the channel's valence edge was 0.68 eV off (root mean square), where 0.5 was allowed and predicting no change gives 0.70. A change of insulator was 0.69 eV off for electrons, against 0.64, and 0.87 for holes, against 0.92. Without silica, both were about twice as far off as predicting no change. Against internal photoemission, the conduction edges of insulators other than silica lay 0.5 eV too low on silicon, on average, and 0.5 eV too high on germanium. Barriers for holes were 0.7 eV too high on average, and Al₂O₃'s and HfO₂'s on silicon 0.9 to 2.3 eV too high. Nine of the alloy channels weren't compared, SiGe among them. The channel's gap, which the barrier for electrons subtracts, is unchecked, as are the density, the permittivity and the bonds.", "properties": {}}, "caveats": ["The potential feels no long-range field, and it sets where the ions near the interface end up, and so the interface's dipole. Melting eight pairs again in r²SCAN moved their mean barriers by up to 0.7 eV, and the standard errors leave that out.", "A stack has a gap if r²SCAN gives it over 0.3 eV at its one k-point. The others are averaged in, and the mean is unsound if they are the majority.", "By our own rule, a cell is partly crystallised if its cations' strongest Bragg peak is over half a perfect crystal's. Glassy ones have 0.15 to 0.4 of it, and some lie between.", "The hybrid's gaps of these glasses can miss those of real films by about 2 eV either way. Silica's is 9.9 eV against a measured 8.9 (Afanas'ev and Stesmans, 2000)."], "this_stack": {"electron_barrier_ev": 2.114, "hole_barrier_ev": 3.134, "r2scan_gap_at_one_k_point_ev": 1.175}, "mean_of_all_stacks": {"electron_barrier_ev": 1.978, "hole_barrier_ev": 3.273, "percent_with_a_gap": 100.0}, "partly_crystallised": false, "strongest_bragg_peak_of_the_cations": 0.218, "mean_atom_of_the_channel_faces": {"bonds_to_insulator_anions": 2.125, "bonds_to_insulator_cations": 0.062, "bonds_along_the_face": 0.0, "share_with_under_four_bonds": 0.0}, "largest_force_left_ev_angstrom": 0.142, "quench_ps": 14.4, "structure_from_learned_potential": {"lattice_angstrom": [[11.229, 0.0, 0.0], [0.0, 11.229, 0.0], [0.0, 0.0, 31.426]], "sites_fractional": [["Ge", 0.9968, 0.9563, 0.4461], ["Ge", 0.257, 0.278, 0.4438], ["Ge", 0.9797, 0.5109, 0.4438], ["Ge", 0.2819, 0.7556, 0.4445], ["Ge", 0.4744, 0.9958, 0.4412], ["Ge", 0.8084, 0.2549, 0.4512], ["Ge", 0.4925, 0.4731, 0.4542], ["Ge", 0.7674, 0.7684, 0.4374], ["Ge", 0.3599, 0.1316, 0.3987], ["Ge", 0.393, 0.6147, 0.4023], ["Ge", 0.8928, 0.112, 0.4019], ["Ge", 0.8686, 0.6269, 0.3936], ["Si", 0.1278, 0.3981, 0.4014], ["Si", 0.1359, 0.8609, 0.4003], ["Si", 0.6394, 0.3648, 0.41], ["Si", 0.6285, 0.8915, 0.4004], ["Si", 0.2448, 0.9965, 0.357], ["Si", 0.2559, 0.5057, 0.3573], ["Si", 0.7539, 0.0058, 0.3573], ["Si", 0.7418, 0.4918, 0.3584], ["Ge", 0.0095, 0.2563, 0.359], ["Ge", 0.0049, 0.75, 0.3553], ["Ge", 0.5062, 0.2535, 0.3603], ["Ge", 0.5083, 0.7542, 0.3584], ["Ge", 0.1264, 0.1236, 0.3127], ["Ge", 0.3736, 0.3764, 0.3127], ["Ge", 0.1264, 0.6236, 0.3127], ["Ge", 0.3736, 0.8764, 0.3127], ["Ge", 0.6264, 0.1236, 0.3127], ["Ge", 0.8736, 0.3764, 0.3127], ["Ge", 0.6264, 0.6236, 0.3127], ["Ge", 0.8736, 0.8764, 0.3127], ["Ge", 0.0014, 0.9986, 0.267], ["Ge", 0.2486, 0.2514, 0.267], ["Ge", 0.0014, 0.4986, 0.267], ["Ge", 0.2486, 0.7514, 0.267], ["Ge", 0.5014, 0.9986, 0.267], ["Ge", 0.7486, 0.2514, 0.267], ["Ge", 0.5014, 0.4986, 0.267], ["Ge", 0.7486, 0.7514, 0.267], ["Ge", 0.3736, 0.1236, 0.2223], ["Ge", 0.3736, 0.6236, 0.2223], ["Ge", 0.8736, 0.1236, 0.2223], ["Ge", 0.8736, 0.6236, 0.2223], ["Si", 0.1264, 0.3764, 0.2223], ["Si", 0.1264, 0.8764, 0.2223], ["Si", 0.6264, 0.3764, 0.2223], ["Si", 0.6264, 0.8764, 0.2223], ["Si", 0.2486, 0.9986, 0.1787], ["Si", 0.2486, 0.4986, 0.1787], ["Si", 0.7486, 0.9986, 0.1787], ["Si", 0.7486, 0.4986, 0.1787], ["Ge", 0.0014, 0.2514, 0.1787], ["Ge", 0.0014, 0.7514, 0.1787], ["Ge", 0.5014, 0.2514, 0.1787], ["Ge", 0.5014, 0.7514, 0.1787], ["Ge", 0.1264, 0.1236, 0.134], ["Ge", 0.3736, 0.3764, 0.134], ["Ge", 0.1264, 0.6236, 0.134], ["Ge", 0.3736, 0.8764, 0.134], ["Ge", 0.6264, 0.1236, 0.134], ["Ge", 0.8736, 0.3764, 0.134], ["Ge", 0.6264, 0.6236, 0.134], ["Ge", 0.8736, 0.8764, 0.134], ["Ge", 0.9935, 0.0046, 0.0835], ["Ge", 0.2502, 0.2478, 0.0853], ["Ge", 0.0099, 0.4918, 0.0875], ["Ge", 0.2452, 0.7562, 0.0883], ["Ge", 0.5048, 0.9975, 0.0876], ["Ge", 0.7523, 0.2469, 0.0884], ["Ge", 0.502, 0.5012, 0.0897], ["Ge", 0.7462, 0.7517, 0.0881], ["Ge", 0.3761, 0.1184, 0.0397], ["Ge", 0.3664, 0.6191, 0.047], ["Ge", 0.8507, 0.1199, 0.0351], ["Ge", 0.87, 0.6113, 0.0466], ["Si", 0.1424, 0.3815, 0.0382], ["Si", 0.1321, 0.8871, 0.0405], ["Si", 0.6339, 0.3798, 0.0478], ["Si", 0.6438, 0.8925, 0.043], ["Si", 0.2856, 0.9672, 0.9928], ["Si", 0.2641, 0.511, 0.9913], ["Si", 0.7451, 0.0259, 0.9703], ["Si", 0.7766, 0.4638, 0.0007], ["Ge", 0.9934, 0.2631, 0.0004], ["Ge", 0.0221, 0.724, 0.0091], ["Ge", 0.488, 0.2852, 0.0044], ["Ge", 0.4948, 0.7623, 0.0132], ["O", 0.9016, 0.3796, 0.4581], ["Mg", 0.1016, 0.166, 0.6143], ["O", 0.2972, 0.5223, 0.7502], ["O", 0.2693, 0.5428, 0.9389], ["Mg", 0.8761, 0.5903, 0.9313], ["Mg", 0.6573, 0.2054, 0.906], ["Al", 0.249, 0.5136, 0.6044], ["O", 0.7767, 0.8475, 0.9005], ["O", 0.2553, 0.6899, 0.4935], ["Mg", 0.9142, 0.3279, 0.9126], ["O", 0.0975, 0.2901, 0.5685], ["O", 0.6363, 0.7281, 0.8292], ["Mg", 0.9582, 0.5373, 0.8433], ["Mg", 0.6345, 0.6838, 0.5301], ["Mg", 0.1766, 0.9323, 0.8932], ["Mg", 0.8842, 0.0339, 0.6098], ["O", 0.4974, 0.9226, 0.8082], ["O", 0.3802, 0.3615, 0.4667], ["Mg", 0.4559, 0.015, 0.9205], ["Mg", 0.1227, 0.6465, 0.9309], ["O", 0.1544, 0.8714, 0.8194], ["Mg", 0.4413, 0.7432, 0.6087], ["Al", 0.1328, 0.204, 0.9016], ["Al", 0.0551, 0.4234, 0.6793], ["Mg", 0.0379, 0.1698, 0.5207], ["Al", 0.3463, 0.9973, 0.604], ["Mg", 0.5873, 0.8776, 0.7567], ["Al", 0.8823, 0.8074, 0.7735], ["O", 0.3962, 0.6774, 0.825], ["O", 0.3833, 0.8739, 0.4622], ["O", 0.3757, 0.8505, 0.9845], ["Mg", 0.3807, 0.1139, 0.6887], ["Mg", 0.3861, 0.6713, 0.7579], ["Mg", 0.2859, 0.2187, 0.8369], ["O", 0.1598, 0.5414, 0.8331], ["O", 0.4153, 0.2647, 0.5599], ["Mg", 0.7406, 0.7655, 0.6187], ["Mg", 0.2566, 0.3192, 0.5387], ["O", 0.5563, 0.2717, 0.954], ["O", 0.1977, 0.45, 0.6547], ["Mg", 0.814, 0.9113, 0.6932], ["O", 0.5186, 0.5254, 0.5083], ["O", 0.6316, 0.4636, 0.8207], ["O", 0.285, 0.6681, 0.597], ["O", 0.8223, 0.7382, 0.6716], ["Mg", 0.1202, 0.7283, 0.6046], ["O", 0.762, 0.3271, 0.8823], ["O", 0.4826, 0.7549, 0.5472], ["Mg", 0.717, 0.3072, 0.8159], ["O", 0.1865, 0.2315, 0.4903], ["Mg", 0.4194, 0.8496, 0.6974], ["O", 0.9679, 0.1385, 0.8028], ["Al", 0.7771, 0.2437, 0.5465], ["O", 0.5127, 0.4721, 0.8978], ["Al", 0.9099, 0.8687, 0.9304], ["O", 0.747, 0.8267, 0.7463], ["O", 0.3881, 0.139, 0.7976], ["Mg", 0.4722, 0.511, 0.8388], ["O", 0.0604, 0.7859, 0.5479], ["O", 0.0394, 0.2995, 0.8693], ["O", 0.2075, 0.0363, 0.7283], ["O", 0.6282, 0.251, 0.5275], ["O", 0.7373, 0.5424, 0.7373], ["Mg", 0.4718, 0.2944, 0.6235], ["O", 0.5172, 0.457, 0.69], ["O", 0.0904, 0.8216, 0.6529], ["Mg", 0.6436, 0.1569, 0.7091], ["O", 0.4009, 0.8875, 0.6383], ["O", 0.5845, 0.662, 0.634], ["Mg", 0.0398, 0.9987, 0.832], ["Mg", 0.3372, 0.4358, 0.6961], ["O", 0.0742, 0.5479, 0.5864], ["Mg", 0.18, 0.2123, 0.7376], ["Mg", 0.5361, 0.5158, 0.956], ["O", 0.9723, 0.734, 0.9505], ["O", 0.9914, 0.8395, 0.7362], ["O", 0.173, 0.0921, 0.8656], ["O", 0.0198, 0.5155, 0.9076], ["Mg", 0.1256, 0.9823, 0.673], ["O", 0.7739, 0.7297, 0.561], ["O", 0.0104, 0.5527, 0.7063], ["O", 0.8848, 0.6632, 0.798], ["O", 0.4019, 0.4632, 0.617], ["O", 0.853, 0.3716, 0.5637], ["Mg", 0.3607, 0.9862, 0.769], ["O", 0.4774, 0.846, 0.8935], ["Mg", 0.7803, 0.334, 0.6265], ["Mg", 0.9048, 0.1974, 0.6958], ["O", 0.4934, 0.0509, 0.4938], ["Al", 0.2396, 0.4494, 0.7948], ["O", 0.0407, 0.2254, 0.9471], ["O", 0.9575, 0.3732, 0.638], ["O", 0.1621, 0.3063, 0.7938], ["O", 0.9915, 0.0889, 0.6559], ["O", 0.856, 0.1867, 0.5015], ["O", 0.4889, 0.9994, 0.7228], ["O", 0.3388, 0.2683, 0.7166], ["Mg", 0.4321, 0.3142, 0.9094], ["Mg", 0.3699, 0.7379, 0.9289], ["O", 0.619, 0.4024, 0.6074], ["O", 0.4868, 0.0365, 0.5756], ["O", 0.9132, 0.4025, 0.8017], ["O", 0.7536, 0.2883, 0.6854], ["O", 0.7849, 0.1036, 0.9282], ["O", 0.8443, 0.9213, 0.9768], ["Mg", 0.3722, 0.6219, 0.5344], ["Mg", 0.4418, 0.2828, 0.7685], ["Mg", 0.6268, 0.0588, 0.6183], ["Mg", 0.1724, 0.4441, 0.8888], ["Mg", 0.7968, 0.7529, 0.8496], ["O", 0.2763, 0.0118, 0.9433], ["O", 0.6149, 0.2661, 0.7612], ["Mg", 0.6833, 0.6811, 0.7043], ["O", 0.714, 0.6782, 0.4767], ["O", 0.4945, 0.1527, 0.8845], ["Mg", 0.1507, 0.8771, 0.7562], ["Mg", 0.6234, 0.8197, 0.9287], ["O", 0.2619, 0.295, 0.8978], ["O", 0.5261, 0.7339, 0.7267], ["Mg", 0.1319, 0.6081, 0.5287], ["O", 0.8708, 0.9104, 0.8175], ["O", 0.7206, 0.5276, 0.9582], ["Mg", 0.9019, 0.7293, 0.521], ["O", 0.2641, 0.487, 0.5462], ["O", 0.0456, 0.2965, 0.7129], ["Mg", 0.416, 0.9043, 0.5262], ["O", 0.3075, 0.8199, 0.7448], ["O", 0.7114, 0.1153, 0.832], ["Al", 0.9958, 0.4077, 0.5852], ["O", 0.3687, 0.3838, 0.8187], ["Mg", 0.8107, 0.0112, 0.871], ["O", 0.399, 0.4171, 0.9853], ["O", 0.2566, 0.0913, 0.636], ["O", 0.528, 0.6937, 0.9605], ["Mg", 0.9892, 0.7185, 0.688], ["O", 0.2656, 0.9474, 0.5577], ["Al", 0.1104, 0.9348, 0.5437], ["O", 0.0297, 0.0486, 0.5707], ["Mg", 0.9041, 0.5161, 0.7518], ["Al", 0.542, 0.5122, 0.6388], ["O", 0.073, 0.0019, 0.4922], ["O", 0.8807, 0.3769, 0.9782], ["O", 0.7945, 0.0687, 0.7233], ["Al", 0.5062, 0.1524, 0.5368], ["O", 0.9953, 0.9508, 0.8953], ["O", 0.137, 0.6197, 0.9935], ["Mg", 0.8197, 0.063, 0.784], ["Mg", 0.7016, 0.5998, 0.7938], ["Al", 0.4996, 0.7942, 0.8396], ["O", 0.7469, 0.9419, 0.6337], ["O", 0.8134, 0.5964, 0.8756], ["Mg", 0.6846, 0.4802, 0.8803], ["Mg", 0.658, 0.3975, 0.7204], ["O", 0.8874, 0.8496, 0.4664], ["O", 0.218, 0.7626, 0.9], ["O", 0.9973, 0.5924, 0.4906], ["Mg", 0.5418, 0.3939, 0.55], ["O", 0.7654, 0.1608, 0.5936], ["Mg", 0.2221, 0.7175, 0.838], ["Mg", 0.5345, 0.0889, 0.827], ["O", 0.6097, 0.9821, 0.9556], ["O", 0.5288, 0.16, 0.656], ["Al", 0.013, 0.2841, 0.8131]]}, "structure_after_r2scan": {"lattice_angstrom": [[11.229, 0.0, 0.0], [0.0, 11.229, 0.0], [0.0, 0.0, 31.426]], "sites_fractional": [["Ge", 0.9919, 0.9594, 0.445], ["Ge", 0.2525, 0.2781, 0.4448], ["Ge", 0.9755, 0.5094, 0.4442], ["Ge", 0.2782, 0.7563, 0.4445], ["Ge", 0.4684, 0.9989, 0.4435], ["Ge", 0.804, 0.2575, 0.4504], ["Ge", 0.486, 0.4706, 0.4534], ["Ge", 0.7632, 0.7712, 0.4371], ["Ge", 0.3563, 0.1322, 0.3996], ["Ge", 0.389, 0.6152, 0.4026], ["Ge", 0.889, 0.1149, 0.4016], ["Ge", 0.8646, 0.627, 0.3942], ["Si", 0.1266, 0.4, 0.4023], ["Si", 0.1329, 0.8625, 0.4009], ["Si", 0.6364, 0.3667, 0.4105], ["Si", 0.6237, 0.8949, 0.402], ["Si", 0.2443, 0.9959, 0.3568], ["Si", 0.2546, 0.5051, 0.3568], ["Si", 0.7519, 0.0049, 0.3571], ["Si", 0.7409, 0.4914, 0.3578], ["Ge", 0.0095, 0.2571, 0.3589], ["Ge", 0.0037, 0.7489, 0.3554], ["Ge", 0.5049, 0.2525, 0.3604], ["Ge", 0.5072, 0.7547, 0.3587], ["Ge", 0.1264, 0.1236, 0.3127], ["Ge", 0.3736, 0.3764, 0.3127], ["Ge", 0.1264, 0.6236, 0.3127], ["Ge", 0.3736, 0.8764, 0.3127], ["Ge", 0.6264, 0.1236, 0.3127], ["Ge", 0.8736, 0.3764, 0.3127], ["Ge", 0.6264, 0.6236, 0.3127], ["Ge", 0.8736, 0.8764, 0.3127], ["Ge", 0.0014, 0.9986, 0.267], ["Ge", 0.2486, 0.2514, 0.267], ["Ge", 0.0014, 0.4986, 0.267], ["Ge", 0.2486, 0.7514, 0.267], ["Ge", 0.5014, 0.9986, 0.267], ["Ge", 0.7486, 0.2514, 0.267], ["Ge", 0.5014, 0.4986, 0.267], ["Ge", 0.7486, 0.7514, 0.267], ["Ge", 0.3736, 0.1236, 0.2223], ["Ge", 0.3736, 0.6236, 0.2223], ["Ge", 0.8736, 0.1236, 0.2223], ["Ge", 0.8736, 0.6236, 0.2223], ["Si", 0.1264, 0.3764, 0.2223], ["Si", 0.1264, 0.8764, 0.2223], ["Si", 0.6264, 0.3764, 0.2223], ["Si", 0.6264, 0.8764, 0.2223], ["Si", 0.2486, 0.9986, 0.1787], ["Si", 0.2486, 0.4986, 0.1787], ["Si", 0.7486, 0.9986, 0.1787], ["Si", 0.7486, 0.4986, 0.1787], ["Ge", 0.0014, 0.2514, 0.1787], ["Ge", 0.0014, 0.7514, 0.1787], ["Ge", 0.5014, 0.2514, 0.1787], ["Ge", 0.5014, 0.7514, 0.1787], ["Ge", 0.1264, 0.1236, 0.134], ["Ge", 0.3736, 0.3764, 0.134], ["Ge", 0.1264, 0.6236, 0.134], ["Ge", 0.3736, 0.8764, 0.134], ["Ge", 0.6264, 0.1236, 0.134], ["Ge", 0.8736, 0.3764, 0.134], ["Ge", 0.6264, 0.6236, 0.134], ["Ge", 0.8736, 0.8764, 0.134], ["Ge", 0.9891, 0.0064, 0.0837], ["Ge", 0.2454, 0.2505, 0.0862], ["Ge", 0.0057, 0.4944, 0.0875], ["Ge", 0.2427, 0.7584, 0.0897], ["Ge", 0.5025, 0.9988, 0.088], ["Ge", 0.7496, 0.2486, 0.0887], ["Ge", 0.5023, 0.5006, 0.0907], ["Ge", 0.7429, 0.7535, 0.0882], ["Ge", 0.3691, 0.1193, 0.0415], ["Ge", 0.3702, 0.6249, 0.0503], ["Ge", 0.8472, 0.1256, 0.0346], ["Ge", 0.8604, 0.6091, 0.0458], ["Si", 0.1395, 0.3858, 0.0385], ["Si", 0.1238, 0.8838, 0.0411], ["Si", 0.6262, 0.3751, 0.0473], ["Si", 0.6441, 0.8985, 0.0427], ["Si", 0.2771, 0.9689, 0.9954], ["Si", 0.2677, 0.5199, 0.9971], ["Si", 0.7437, 0.0364, 0.9694], ["Si", 0.7622, 0.4632, 0.9995], ["Ge", 0.9868, 0.2697, 0.0009], ["Ge", 0.0155, 0.719, 0.0101], ["Ge", 0.4799, 0.2783, 0.0042], ["Ge", 0.4949, 0.769, 0.015], ["O", 0.9071, 0.3735, 0.46], ["Mg", 0.0915, 0.1622, 0.6143], ["O", 0.2856, 0.5089, 0.7497], ["O", 0.3014, 0.5795, 0.9498], ["Mg", 0.8766, 0.5791, 0.9311], ["Mg", 0.6323, 0.1916, 0.8975], ["Al", 0.2267, 0.5263, 0.6], ["O", 0.7692, 0.8427, 0.9019], ["O", 0.2502, 0.6935, 0.4939], ["Mg", 0.8705, 0.2752, 0.9137], ["O", 0.0854, 0.288, 0.5687], ["O", 0.6168, 0.7304, 0.8316], ["Mg", 0.9357, 0.5385, 0.8402], ["Mg", 0.6229, 0.683, 0.5298], ["Mg", 0.1658, 0.9337, 0.8934], ["Mg", 0.8716, 0.0364, 0.6097], ["O", 0.4657, 0.9126, 0.8081], ["O", 0.3779, 0.358, 0.4679], ["Mg", 0.4437, 0.0252, 0.9235], ["Mg", 0.1288, 0.6464, 0.933], ["O", 0.1406, 0.8694, 0.8199], ["Mg", 0.4206, 0.7277, 0.6075], ["Al", 0.1134, 0.2058, 0.9026], ["Al", 0.0487, 0.423, 0.6773], ["Mg", 0.0247, 0.1727, 0.5202], ["Al", 0.331, 0.9885, 0.6051], ["Mg", 0.5603, 0.8701, 0.7576], ["Al", 0.8572, 0.8027, 0.7737], ["O", 0.3768, 0.6718, 0.8277], ["O", 0.38, 0.8735, 0.4625], ["O", 0.3707, 0.8558, 0.9886], ["Mg", 0.3732, 0.106, 0.6889], ["Mg", 0.3614, 0.6637, 0.7604], ["Mg", 0.2831, 0.2087, 0.841], ["O", 0.1384, 0.5379, 0.8279], ["O", 0.4008, 0.2686, 0.5662], ["Mg", 0.7307, 0.7658, 0.6199], ["Mg", 0.2439, 0.3187, 0.5407], ["O", 0.5266, 0.2396, 0.9527], ["O", 0.1969, 0.451, 0.6506], ["Mg", 0.8049, 0.9101, 0.6943], ["O", 0.5122, 0.5274, 0.5063], ["O", 0.6118, 0.4746, 0.8198], ["O", 0.2507, 0.6808, 0.5933], ["O", 0.8096, 0.7369, 0.6733], ["Mg", 0.0892, 0.7344, 0.604], ["O", 0.7341, 0.3207, 0.8781], ["O", 0.4719, 0.7538, 0.5476], ["Mg", 0.7037, 0.327, 0.8118], ["O", 0.1801, 0.232, 0.4912], ["Mg", 0.3964, 0.8342, 0.6973], ["O", 0.9391, 0.1337, 0.8082], ["Al", 0.7576, 0.2448, 0.546], ["O", 0.4962, 0.4656, 0.8987], ["Al", 0.9035, 0.8639, 0.9306], ["O", 0.7226, 0.8288, 0.7468], ["O", 0.3676, 0.1315, 0.7961], ["Mg", 0.4513, 0.5057, 0.84], ["O", 0.0395, 0.7905, 0.5465], ["O", 0.01, 0.2969, 0.8716], ["O", 0.1789, 0.0284, 0.732], ["O", 0.6078, 0.2559, 0.5291], ["O", 0.7102, 0.5396, 0.7337], ["Mg", 0.4848, 0.2932, 0.6307], ["O", 0.4871, 0.4316, 0.6767], ["O", 0.0686, 0.8227, 0.6542], ["Mg", 0.6428, 0.1592, 0.7092], ["O", 0.3855, 0.8746, 0.6376], ["O", 0.5782, 0.6678, 0.6408], ["Mg", 0.0252, 0.9949, 0.8321], ["Mg", 0.3178, 0.4233, 0.6966], ["O", 0.0562, 0.5494, 0.586], ["Mg", 0.1666, 0.2043, 0.7394], ["Mg", 0.5037, 0.5308, 0.9545], ["O", 0.9676, 0.7322, 0.9527], ["O", 0.9679, 0.8333, 0.7373], ["O", 0.1585, 0.0944, 0.8673], ["O", 0.026, 0.533, 0.9057], ["Mg", 0.1099, 0.9815, 0.6741], ["O", 0.7611, 0.721, 0.5632], ["O", 0.9976, 0.5471, 0.706], ["O", 0.8556, 0.657, 0.7963], ["O", 0.4159, 0.5258, 0.5964], ["O", 0.8418, 0.3678, 0.5632], ["Mg", 0.3324, 0.9768, 0.7687], ["O", 0.4654, 0.8532, 0.8951], ["Mg", 0.7742, 0.3342, 0.6256], ["Mg", 0.8977, 0.1985, 0.6958], ["O", 0.4787, 0.053, 0.4967], ["Al", 0.2208, 0.4395, 0.7934], ["O", 0.0236, 0.2146, 0.9489], ["O", 0.9497, 0.3735, 0.6371], ["O", 0.1384, 0.3002, 0.7958], ["O", 0.9784, 0.0893, 0.6558], ["O", 0.8369, 0.1863, 0.5011], ["O", 0.4603, 0.9825, 0.7231], ["O", 0.3245, 0.2583, 0.7173], ["Mg", 0.4106, 0.3142, 0.9116], ["Mg", 0.3612, 0.749, 0.9324], ["O", 0.6143, 0.4032, 0.607], ["O", 0.4707, 0.0372, 0.5782], ["O", 0.8884, 0.3958, 0.8001], ["O", 0.7454, 0.2908, 0.685], ["O", 0.7799, 0.1199, 0.9272], ["O", 0.8446, 0.9338, 0.9749], ["Mg", 0.3656, 0.6141, 0.535], ["Mg", 0.4254, 0.2751, 0.7691], ["Mg", 0.6147, 0.0517, 0.6186], ["Mg", 0.1366, 0.4321, 0.8792], ["Mg", 0.7779, 0.744, 0.8509], ["O", 0.2667, 0.0112, 0.9458], ["O", 0.5995, 0.27, 0.7597], ["Mg", 0.662, 0.6827, 0.7009], ["O", 0.7208, 0.6871, 0.4801], ["O", 0.459, 0.1541, 0.8807], ["Mg", 0.1268, 0.8682, 0.7567], ["Mg", 0.6147, 0.8272, 0.9285], ["O", 0.2384, 0.3024, 0.8999], ["O", 0.507, 0.7181, 0.7315], ["Mg", 0.1212, 0.6213, 0.5286], ["O", 0.8543, 0.9028, 0.818], ["O", 0.7035, 0.5248, 0.9578], ["Mg", 0.8819, 0.7252, 0.5197], ["O", 0.2425, 0.4875, 0.5438], ["O", 0.0437, 0.2953, 0.7104], ["Mg", 0.4023, 0.9019, 0.5271], ["O", 0.2801, 0.806, 0.7434], ["O", 0.6822, 0.0936, 0.8366], ["Al", 0.9838, 0.4065, 0.5838], ["O", 0.3488, 0.3767, 0.8195], ["Mg", 0.8005, 0.0003, 0.8705], ["O", 0.3917, 0.4113, 0.9872], ["O", 0.2435, 0.0812, 0.6384], ["O", 0.5263, 0.7054, 0.9622], ["Mg", 0.9741, 0.7145, 0.6891], ["O", 0.2503, 0.948, 0.5577], ["Al", 0.0956, 0.937, 0.5428], ["O", 0.0156, 0.0497, 0.5704], ["Mg", 0.878, 0.5129, 0.7489], ["Al", 0.5351, 0.5203, 0.6328], ["O", 0.063, 0.0068, 0.4919], ["O", 0.8685, 0.3766, 0.9775], ["O", 0.787, 0.0697, 0.7249], ["Al", 0.4885, 0.1562, 0.5401], ["O", 0.9836, 0.9484, 0.8946], ["O", 0.13, 0.6125, 0.9958], ["Mg", 0.7955, 0.0559, 0.7862], ["Mg", 0.6635, 0.6115, 0.7879], ["Al", 0.4782, 0.7912, 0.8419], ["O", 0.7389, 0.9411, 0.6345], ["O", 0.8031, 0.5904, 0.8775], ["Mg", 0.6684, 0.4802, 0.8805], ["Mg", 0.6338, 0.3964, 0.7151], ["O", 0.8826, 0.8539, 0.4648], ["O", 0.2114, 0.7668, 0.901], ["O", 0.9884, 0.5938, 0.4905], ["Mg", 0.5193, 0.402, 0.5523], ["O", 0.749, 0.1598, 0.5931], ["Mg", 0.2036, 0.7144, 0.8395], ["Mg", 0.5084, 0.0743, 0.8267], ["O", 0.6097, 0.9918, 0.9533], ["O", 0.5266, 0.1507, 0.6598], ["Al", 0.9887, 0.2789, 0.8146]]}, "definitions": "The barrier for holes is the channel's valence edge less the insulator's, and that for electrons is the insulator's conduction edge less the channel's. By our own rule, the glass's valence edge passes over one filled level for every 20 anions, which in oxides usually puts it 0.2 to 0.7 eV under the highest, and with nitrogen can put it further. Its conduction edge passes over up to as many empty levels that are spread over fewer than ten atoms.", "run_times": ["r²SCAN and HSE06 on the channel's crystal in our DFT code (8 atoms): 227 s on 16 vCPUs (AMD EPYC).", "melt, quench and vibrations of the glass with PET-MAD, 6 runs (126 atoms): 2,616 to 4,400 s each on 4 vCPUs (AMD EPYC).", "r²SCAN relaxation of the glass in our DFT code, 6 runs (126 atoms): 61 to 354 s each on 16 vCPUs (AMD EPYC, Intel Xeon).", "levels of the glass in our DFT code, once with HSE06 and twice with dielectric-dependent PBE0, 6 runs (126 atoms): 252 to 393 s each on 16 vCPUs (AMD EPYC, Intel Xeon).", "melt and quench of the insulator on the channel with PET-MAD, 10 runs (251 atoms): 642 to 1,968 s each on 16 vCPUs (AMD EPYC, Intel Xeon).", "r²SCAN relaxation of the stack in our DFT code, 10 runs (251 atoms): 176 to 563 s each on 16 vCPUs (AMD EPYC, Intel Xeon)."]}